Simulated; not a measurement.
{"formula": "Cu6TeSe2", "space_group": "C2/c", "property": "Bader charges", "method": {"name": "r²SCAN, with Bader's analysis of the density", "program": "our DFT code", "known_error": "In our tests on over 100 crystals, our DFT code's and VASP's mean charges of an element differed by 0.01 e in the median, and by about 0.3 e at most, in perchlorates, where our DFT code's match a calculation with all the electrons."}, "notes": ["Sites are numbered by element in the order of the structure's list, and are given only where an element's atoms differ by 0.05 e or more.", "A Bader charge is not an oxidation state: in a salt it's usually smaller, and in an alloy it also counts how the atoms share the space.", "Our own script averages the atoms' charges, and gives any maximum of the density on a bond between two like atoms of a non-metal or metalloid to those atoms.", "The values leave out spin–orbit coupling.", "The remaining notes are on the crystal's structure and ground state.", "r²SCAN puts Cu's and Ag's filled d levels too high, so such a compound's gap is typically 0.6 to 1.1 eV too narrow, and can close."], "values": {"mean_charges_e": {"Cu": 0.27, "Te": -0.33, "Se": -0.64}, "charges_of_unlike_sites_e": {"Cu1": 0.27, "Cu2": 0.23, "Cu3": 0.31}, "mean_basin_volumes_Å3": {"Cu": 13.4, "Te": 29.4, "Se": 23.8}}, "structure": {"cell": {"a": 12.254, "b": 7.42, "c": 8.099, "beta": 121.17}, "sites": [["Cu", "8f", 0.0745, 0.0061, 0.4414], ["Cu", "8f", 0.1016, 0.2266, 0.7256], ["Cu", "8f", 0.1297, 0.3256, 0.064], ["Te", "4e", 0, 0.488, 0.25], ["Se", "8f", 0.1916, 0.0655, 0.2819]], "relaxed_in": "r²SCAN", "starting_structure": "a calculated one from the Alexandria database"}, "ground_state": {"method": "r²SCAN", "program": "our DFT code", "energy_above_hull_meV_per_atom": 87, "magnetic_order": "none"}, "run_times": {"this_property": ["Our DFT code, r²SCAN single point with Bader charges (18 atoms, 120 k-points): 22 s on 16 vCPUs (AMD EPYC)."]}}